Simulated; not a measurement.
{"formula": "CaCuMnTe3", "space_group": "P2_1/m", "property": "orbital make-up of the electronic states", "method": {"name": "r²SCAN+rVV10, with Löwdin's projections of the states", "program": "our DFT code", "known_error": "In our tests on 61 crystals, our DFT code and VASP agreed within 0.05 eV on a centre and 1 point on a share nine times in ten, but another choice of orbitals often changes a share by 10 to 60% of itself, and typically moves a centre by 0.1 eV, or by 0.3 for an early metal's d and 0.7 for a metal's p."}, "notes": ["Our DFT code projects the states on free atoms' orbitals, made orthogonal by Löwdin's method, and our own script averages over energy, so counts and shares are approximate.", "A shell's centre is the mean energy of the middle 80% of its filled states, over all its element's atoms, and its marks are the means around their 10% and 90% points. Its count includes its share of the bonds, so a formally empty shell has one too.", "Energies are from the Fermi level, and states are counted down to −12 eV, or −17 for Te 5s and Te 5p. A shell may have gaps between its marks, so its centre is a mean and needn't be a level. Weight in a distant band can pull a mark far out, and the centre too.", "Densities of states are of both spins, and are converged to about 5%, except beside narrow peaks and in dips. Those at the Fermi level are averaged over about 0.1 eV, so beside a steep edge they take in its tail.", "The rest of the states lies in shells that aren't named, such as most elements' outer s, or in no orbital, as between the atoms. Most metals' empty p shells aren't projected on, so their neighbours' counts and shares take in part of that weight.", "The empty d shell of Ca is projected on for the shares, and not for the counts.", "The d shell of Ca is wide enough to take in part of the neighbours' states, so its weight at the Fermi level can be too high.", "These states are calculated without spin–orbit coupling, which would split Te 5p.", "The remaining notes are on the crystal's structure and ground state.", "r²SCAN+rVV10 can give a metal moments that are too large, or that the real one lacks, and can choose the wrong order."], "caution": "The crystal's structure or ground state is in some doubt; see the notes after the results.", "values": {"filled_shells": {"Cu 3d": {"electrons_per_atom": 9.8, "centre_eV": -2.6, "lower_mark_eV": -3.8, "upper_mark_eV": -1.3}, "Mn 3d": {"electrons_per_atom": 5.4, "centre_eV": -3.4, "lower_mark_eV": -4.3, "upper_mark_eV": -1.6}, "Te 5s": {"electrons_per_atom": 1.9, "centre_eV": -11.22, "lower_mark_eV": -11.9, "upper_mark_eV": -8.4}, "Te 5p": {"electrons_per_atom": 4.9, "centre_eV": -2.75, "lower_mark_eV": -4.8, "upper_mark_eV": -0.7}}, "states_at_the_fermi_level_per_eV_per_atom": 0.38, "mean_states_per_eV_per_atom_in_ranges_from_the_fermi_level": {"−1.5 to 0 eV": 0.67, "−0.3 to 0 eV": 0.46, "0 to 0.3 eV": 0.31, "0 to 1.5 eV": 0.13}, "shares_at_the_fermi_level_percent": {"Te 5p": 70, "Mn 3d": 10, "Cu 3d": 9, "Ca 3d": 6, "Te 5s": 1, "the rest": 3}, "states_at_the_fermi_level_per_eV_per_atom_of_its_element": {"Ca 3d": 0.13, "Cu 3d": 0.21, "Mn 3d": 0.23, "Te 5s": 0.009, "Te 5p": 0.53}}, "structure": {"cell": {"a": 7.545, "b": 4.068, "c": 10.189, "beta": 102.44}, "sites": [["Ca", "2e", 0.2412, 0.25, 0.3101], ["Cu", "2e", 0.0642, 0.25, 0.5819], ["Mn", "2e", 0.6776, 0.25, 0.1561], ["Te", "2e", 0.0699, 0.25, 0.8414], ["Te", "2e", 0.5837, 0.25, 0.8638], ["Te", "2e", 0.7242, 0.25, 0.4467]], "relaxed_in": "r²SCAN+rVV10", "starting_structure": "a calculated one from the Open Quantum Materials Database"}, "ground_state": {"method": "r²SCAN+rVV10", "program": "our DFT code", "energy_above_hull_meV_per_atom": 82, "magnetic_order": "ferromagnetic", "kind_of_order_is_decided_in_this_method": false}, "notes_on_the_results": {"notes": ["Within 1.5 eV of the Fermi level the density of states, per eV and atom and averaged over about 0.1 eV, is highest (0.92) at −1.25 eV. Within 1.5 eV of the Fermi level it is lowest (0.035) at +1.20 eV.", "The remaining notes are on the crystal's structure and ground state.", "The magnetic order is undecided, since the lowest states are too close to rank with confidence."]}, "run_times": {"this_property": ["Our DFT code, r²SCAN+rVV10 single point with density of states, 2 runs (12 atoms, 180 k-points, 1,008-point k-mesh for the density of states, spin-polarised): 1.9 to 2.3 min each on 16 vCPUs (AMD EPYC).", "Of these, the runs added for the analysis of the shells (methods run: r²SCAN+rVV10) used 31 vCPU-minutes.", "Of these, the runs added for the analysis of the Fermi level (methods run: r²SCAN+rVV10) used 37 vCPU-minutes.", "A calculation may also rest on runs that weren't added for it."]}}